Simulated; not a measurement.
{"material": "amorphous SiO₂/largely crystalline HfO₂ with an oxide layer of 75% Nb and 25% Mo", "family": "dipole layers between amorphous silica and largely crystalline hafnia", "design": {"dopant": "Mo", "codopant": "Nb", "share": 75}, "added_cations_1e14_per_cm2": {"Mo": 1.81, "Nb": 5.44}, "method": "Learned potentials made this structure. NEP89 quenched the two films, and PET-MAD relaxed them, and then, with every mass set to 25 u, melted the middle of the stack at 5000 K, held it at 3200 K for 4.5 ps, cooled it to 1400 K in 9 ps and then to 100 K, and relaxed it. r²SCAN at 500 eV (PAW, Γ point, dipole correction) then relaxed it for up to 12 steps, towards 0.12 eV/Å. Atoms tagged 0 stayed where the potentials put them, and those tagged 2 moved as one body. The undoped stacks' and crystalline oxides' values were calculated beforehand in the DFT code, with the same PAW files. A threshold shift is the vacuum step of a blank, which is the same stack with a layer of HfO₂, less this stack's.", "check_against_measurements": "This method missed its check: for six elements, differences between mean shifts were 0.32 V off, where 0.25 was allowed and predicting no change gives 0.44. That supports a large change's direction, and not its size. The other quantities are unchecked. No measured shift was compared for Mo. No measured shift was compared for Nb.", "limits": "There is no silicon channel, gate metal or fixed charge, and the layer was put at the interface by hand. The potentials have no explicit long-range electrostatics. PET-MAD's energies favour large dipoles more than r²SCAN's do, so it probably exaggerates differences between layers. The slab's free faces can set its gap. The melt's height is fixed by an assumed volume for each oxide, which the added thickness mostly repeats.", "note": "This is one small glass. Its step scatters from glass to glass by 0.6 to 1.2 V, depending on the layer, so only the mean of many is a prediction. A state's shares are as the DFT code divides it among the atoms, and another division would give other shares.", "zero_of_the_shifts": "The blank only adds HfO₂ to HfO₂, which should shift nothing, yet its vacuum step lies 0.26 ± 0.05 V from that of the stack with no layer, for an unknown cause. So the zero of these shifts is unsure by about that much, and those from the blank were mostly more negative than the measured ones. This layer's mean shift is negative from the blank and positive from the stack with no layer, so the calculation doesn't show which way it moves a threshold.", "threshold_shift_of_all_cells_V": {"mean": -0.178, "standard_error": 0.065, "cells": 124, "mean_from_the_stack_with_no_layer": 0.084}, "r2SCAN": {"vacuum_step_hafnia_less_silica_eV": -1.667, "slab_gap_eV": 3.084, "highest_filled_state_shares": {"O": 0.96, "Si": 0.01, "Hf": 0.01, "Nb": 0.02, "Mo": 0.0}, "lowest_empty_state_shares": {"O": 0.37, "Si": 0.0, "Hf": 0.01, "Nb": 0.13, "Mo": 0.48}, "threshold_shift_V": 0.123, "largest_force_left_eV_per_angstrom": 1.127, "dopants": {"Mo": {"effective_coordination_number": 3.8, "oxygen_bond_angstrom": 1.791, "share_of_its_oxygens_on_Si": 0.11, "share_of_its_oxygens_on_Hf": 0.22}, "Nb": {"effective_coordination_number": 4.89, "oxygen_bond_angstrom": 1.926, "share_of_its_oxygens_on_Si": 0.38, "share_of_its_oxygens_on_Hf": 0.35}}, "Si_O_Si_bridges": 42, "oxygens_on_one_Si": 12, "O_O_bonds": 0}, "structure_from_the_learned_potentials": {"cell_angstrom": [10.5, 10.5, 30.0], "elements": "O Si Si Si O O O Si O O O O O O O Si O O Si Si O O Si O O Si O O Si O Si O Si O Si O O O Si O O O O O Si Si O O O Si O O O O Si O O Si O O O O O Si O Si O Si Si Si O O O O O Hf O Hf O O Hf Hf Hf Hf Hf O O O Hf O O O O Hf O Hf O O O O O O O O O O O O O Hf O Hf Hf O Hf Hf O O O O Hf Hf O O O Hf O O Hf O Hf Hf Hf O O O Hf O O O O Hf O O O O O O O O O O O O Nb O O Nb O O Nb O O O O Nb Nb Mo O O Mo Nb O", "tags": "11101010011010101100010010001110100001111110111101101010100001010011101011112111111121212122222122121222122212212221111121112221112222112212212111111111111111111111111111111", "positions_angstrom": [[0.608, 7.794, 13.451], [5.973, 9.693, 10.156], [1.536, 7.789, 12.102], [6.634, 8.382, 7.484], [6.537, 1.749, 12.322], [3.826, 2.789, 8.799], [6.999, 9.488, 11.398], [9.465, 2.589, 8.252], [0.504, 2.255, 7.788], [9.105, 9.441, 12.902], [0.8, 8.151, 10.692], [0.215, 10.23, 7.745], [4.572, 8.96, 10.522], [9.564, 5.928, 6.064], [5.619, 0.774, 10.098], [0.152, 10.073, 6.11], [0.782, 4.311, 12.762], [6.712, 4.117, 11.394], [8.408, 1.641, 5.815], [4.251, 2.934, 7.259], [5.741, 6.997, 7.486], [4.388, 0.284, 12.426], [5.97, 5.375, 7.407], [7.142, 5.053, 6.343], [6.144, 6.568, 11.19], [5.689, 0.572, 6.077], [8.088, 7.968, 6.941], [10.138, 7.206, 8.375], [10.249, 1.231, 10.706], [2.169, 6.308, 11.85], [5.965, 5.143, 10.406], [8.391, 1.663, 7.45], [3.551, 3.556, 10.199], [6.766, 9.087, 8.926], [2.854, 0.858, 6.123], [1.548, 0.157, 5.451], [4.211, 0.313, 5.407], [1.173, 0.911, 9.969], [10.179, 7.187, 9.992], [9.433, 4.848, 18.296], [4.364, 4.946, 10.299], [9.329, 10.426, 10.567], [2.008, 3.962, 10.464], [4.683, 4.481, 6.96], [8.59, 9.251, 11.369], [4.158, 9.232, 12.085], [5.127, 8.332, 12.982], [9.44, 2.373, 9.86], [3.076, 2.492, 6.198], [6.985, 3.237, 12.724], [10.487, 5.677, 10.543], [6.43, 4.784, 8.842], [8.821, 7.816, 10.628], [9.149, 4.119, 7.855], [6.101, 7.084, 12.748], [2.651, 0.53, 7.733], [2.629, 8.915, 12.358], [9.586, 7.378, 6.841], [9.504, 0.503, 5.416], [8.792, 3.213, 5.416], [6.974, 1.133, 5.226], [4.136, 2.606, 11.367], [6.045, 9.573, 6.571], [5.167, 1.385, 11.547], [5.433, 1.809, 7.114], [8.686, 4.574, 6.361], [0.096, 1.7, 12.2], [10.227, 9.739, 17.217], [1.241, 5.05, 11.399], [1.196, 0.878, 8.367], [9.965, 4.031, 15.498], [10.424, 8.464, 5.944], [8.229, 2.364, 21.01], [2.367, 8.392, 15.789], [1.282, 2.505, 21.233], [8.308, 6.326, 19.523], [10.11, 1.091, 22.959], [2.98, 3.72, 20.715], [0.61, 6.46, 16.949], [8.542, 4.823, 20.842], [4.746, 1.126, 19.374], [10.106, 3.461, 20.594], [10.252, 8.842, 20.603], [6.589, 9.103, 20.698], [6.61, 4.87, 24.347], [1.234, 4.784, 20.159], [4.861, 8.822, 24.712], [4.892, 2.586, 21.103], [4.862, 7.454, 23.241], [6.594, 5.196, 19.265], [3.106, 3.619, 22.761], [6.61, 6.337, 22.953], [10.113, 3.619, 22.764], [10.11, 4.868, 24.35], [3.108, 1.09, 22.956], [8.155, 1.114, 19.081], [4.857, 3.572, 24.712], [1.363, 8.818, 24.713], [5.287, 8.317, 17.143], [10.109, 6.338, 22.957], [3.237, 10.224, 18.965], [1.362, 3.572, 24.724], [1.359, 0.761, 24.774], [8.36, 0.765, 24.773], [4.879, 7.759, 21.027], [8.356, 6.016, 24.771], [6.617, 3.617, 22.764], [4.861, 0.763, 24.766], [4.236, 5.081, 20.103], [4.86, 2.204, 23.24], [6.617, 8.867, 22.758], [1.466, 0.862, 19.094], [1.359, 7.453, 23.238], [1.359, 6.015, 24.771], [8.361, 7.455, 23.239], [1.429, 6.289, 18.831], [6.476, 2.302, 19.123], [1.473, 7.685, 21.104], [10.087, 1.699, 19.489], [10.174, 7.116, 19.462], [10.11, 10.115, 24.344], [3.126, 8.913, 20.574], [3.019, 2.165, 19.508], [3.083, 7.405, 19.027], [3.112, 6.339, 22.957], [6.612, 10.118, 24.343], [10.112, 8.868, 22.757], [8.447, 10.069, 20.436], [6.655, 3.699, 20.612], [8.318, 7.66, 21.139], [1.359, 2.206, 23.248], [8.362, 2.208, 23.245], [3.109, 10.115, 24.343], [8.365, 3.573, 24.722], [0.624, 0.598, 17.064], [6.677, 7.727, 19.184], [3.109, 4.867, 24.348], [6.614, 1.089, 22.953], [1.177, 2.848, 17.834], [4.862, 6.015, 24.774], [8.363, 8.822, 24.714], [4.954, 6.452, 18.824], [3.109, 8.867, 22.756], [1.721, 2.794, 15.378], [7.486, 8.936, 15.479], [7.447, 4.905, 16.035], [8.69, 10.074, 17.652], [0.446, 9.33, 18.625], [9.563, 6.6, 14.963], [7.607, 7.315, 13.282], [4.045, 3.974, 15.408], [3.888, 2.055, 17.253], [4.94, 10.325, 20.887], [10.185, 8.917, 15.829], [9.093, 5.523, 16.555], [8.214, 7.116, 17.407], [6.301, 3.592, 14.105], [10.255, 2.936, 13.605], [1.346, 10.21, 20.774], [6.416, 10.261, 18.706], [10.295, 2.402, 16.582], [10.008, 1.544, 14.85], [5.436, 6.066, 13.838], [8.591, 3.357, 12.985], [8.667, 2.19, 17.351], [8.85, 8.295, 14.379], [6.957, 8.755, 17.372], [2.846, 3.334, 16.667], [5.165, 5.763, 16.966], [2.24, 5.941, 14.751], [1.272, 7.216, 15.277], [5.624, 4.97, 15.317], [2.708, 4.835, 17.722]]}, "structure_after_r2SCAN": {"cell_angstrom": [10.5, 10.5, 30.0], "elements": "O Si Si Si O O O Si O O O O O O O Si O O Si Si O O Si O O Si O O Si O Si O Si O Si O O O Si O O O O O Si Si O O O Si O O O O Si O O Si O O O O O Si O Si O Si Si Si O O O O O Hf O Hf O O Hf Hf Hf Hf Hf O O O Hf O O O O Hf O Hf O O O O O O O O O O O O O Hf O Hf Hf O Hf Hf O O O O Hf Hf O O O Hf O O Hf O Hf Hf Hf O O O Hf O O O O Hf O O O O O O O O O O O O Nb O O Nb O O Nb O O O O Nb Nb Mo O O Mo Nb O", "tags": "11101010011010101100010010001110100001111110111101101010100001010011101011112111111121212122222122121222122212212221111121112221112222112212212111111111111111111111111111111", "positions_angstrom": [[0.524, 7.393, 13.518], [5.909, 9.576, 10.164], [1.464, 7.458, 12.169], [6.634, 8.382, 7.484], [6.278, 1.549, 12.354], [3.826, 2.789, 8.799], [6.954, 9.415, 11.39], [9.465, 2.589, 8.252], [0.504, 2.255, 7.788], [9.016, 9.023, 12.869], [0.707, 7.932, 10.811], [0.215, 10.23, 7.745], [4.552, 8.743, 10.527], [9.564, 5.928, 6.064], [5.427, 0.615, 10.103], [0.152, 10.073, 6.11], [0.376, 4.044, 12.568], [6.78, 3.835, 11.217], [8.408, 1.641, 5.815], [4.251, 2.934, 7.259], [5.741, 6.997, 7.486], [4.126, 0.082, 12.359], [5.97, 5.375, 7.407], [7.142, 5.053, 6.343], [6.084, 6.356, 11.209], [5.689, 0.572, 6.077], [8.088, 7.968, 6.941], [10.138, 7.206, 8.375], [10.21, 1.052, 10.678], [2.006, 5.963, 11.864], [5.942, 4.948, 10.407], [8.391, 1.663, 7.45], [3.461, 3.451, 10.212], [6.766, 9.087, 8.926], [2.854, 0.858, 6.123], [1.548, 0.157, 5.451], [4.211, 0.313, 5.407], [1.163, 0.837, 9.961], [10.101, 7.057, 9.974], [9.072, 4.186, 18.198], [4.33, 4.792, 10.384], [9.315, 10.23, 10.536], [1.897, 3.786, 10.388], [4.683, 4.481, 6.96], [8.521, 9.073, 11.326], [4.115, 8.989, 12.094], [5.247, 8.249, 12.971], [9.432, 2.243, 9.854], [3.076, 2.492, 6.198], [6.912, 2.993, 12.599], [10.356, 5.501, 10.395], [6.43, 4.784, 8.842], [8.708, 7.645, 10.558], [9.149, 4.119, 7.855], [5.942, 6.81, 12.771], [2.651, 0.53, 7.733], [2.655, 8.464, 12.464], [9.586, 7.378, 6.841], [9.504, 0.503, 5.416], [8.792, 3.213, 5.416], [6.974, 1.133, 5.226], [3.939, 2.449, 11.374], [6.045, 9.573, 6.571], [4.938, 1.208, 11.545], [5.433, 1.809, 7.114], [8.686, 4.574, 6.361], [0.048, 1.331, 12.221], [9.905, 9.176, 17.19], [1.023, 4.799, 11.299], [1.196, 0.878, 8.367], [9.665, 3.477, 15.468], [10.424, 8.464, 5.944], [7.793, 1.642, 20.861], [2.224, 7.699, 15.902], [0.876, 1.678, 21.047], [7.837, 5.632, 19.314], [9.683, 0.275, 22.82], [2.597, 2.955, 20.551], [0.338, 5.876, 16.951], [8.076, 4.107, 20.685], [4.348, 0.354, 19.35], [9.675, 2.848, 20.452], [9.801, 8.109, 20.505], [6.18, 8.318, 20.538], [6.183, 4.054, 24.209], [0.877, 4.05, 20.1], [4.434, 8.006, 24.574], [4.45, 1.712, 21.005], [4.435, 6.638, 23.103], [6.212, 4.451, 19.026], [2.679, 2.804, 22.623], [6.183, 5.522, 22.814], [9.686, 2.804, 22.626], [9.683, 4.053, 24.212], [2.681, 0.275, 22.818], [7.736, 0.488, 18.997], [4.43, 2.757, 24.574], [0.936, 8.003, 24.575], [5.089, 8.494, 16.51], [9.682, 5.523, 22.819], [2.789, 9.528, 18.96], [0.935, 2.756, 24.586], [0.932, -0.054, 24.636], [7.933, -0.051, 24.634], [4.484, 6.94, 20.894], [7.929, 5.201, 24.633], [6.19, 2.802, 22.626], [4.434, -0.053, 24.628], [4.138, 4.146, 20.224], [4.434, 1.388, 23.102], [6.19, 8.051, 22.62], [1.041, 0.166, 19.21], [0.932, 6.638, 23.1], [0.932, 5.199, 24.633], [7.934, 6.64, 23.101], [1.045, 5.623, 18.826], [6.009, 1.626, 19.017], [1.08, 6.872, 20.956], [9.705, 1.228, 19.232], [9.741, 6.41, 19.386], [9.683, 9.3, 24.206], [2.734, 8.15, 20.497], [2.634, 1.468, 19.253], [2.726, 6.72, 18.959], [2.685, 5.524, 22.818], [6.185, 9.303, 24.205], [9.685, 8.052, 22.619], [8.094, 9.338, 20.318], [6.171, 3.024, 20.483], [7.808, 6.896, 20.971], [0.932, 1.39, 23.11], [7.935, 1.392, 23.107], [2.682, 9.299, 24.205], [7.938, 2.758, 24.584], [0.246, 0.082, 17.11], [6.101, 7.04, 18.896], [2.682, 4.052, 24.21], [6.187, 0.274, 22.815], [0.805, 2.589, 17.438], [4.435, 5.2, 24.636], [7.936, 8.006, 24.576], [4.456, 5.564, 18.748], [2.682, 8.051, 22.618], [1.486, 2.523, 14.915], [7.421, 8.389, 15.398], [7.148, 4.412, 15.94], [8.331, 9.455, 17.58], [0.059, 8.718, 18.613], [9.403, 6.075, 14.901], [7.476, 6.789, 13.294], [3.938, 3.595, 15.468], [3.279, 1.527, 16.844], [4.512, 9.503, 20.836], [10.05, 8.356, 15.826], [8.804, 4.98, 16.446], [7.928, 6.512, 17.331], [6.111, 3.608, 13.808], [10.219, 2.556, 13.624], [0.931, 9.428, 20.81], [6.058, 9.602, 18.748], [9.795, 1.794, 16.537], [9.695, 1.063, 14.851], [4.999, 5.933, 13.789], [8.464, 2.829, 13.007], [8.133, 1.553, 17.25], [8.742, 7.806, 14.284], [6.622, 8.196, 17.211], [2.442, 2.931, 16.425], [4.989, 5.635, 16.787], [1.908, 5.27, 14.841], [1.057, 6.651, 15.315], [5.37, 4.707, 15.165], [2.632, 4.313, 17.833]]}, "run_times": ["melt and quench of 2 cells with the learned potential PET-MAD, 64 runs (173 atoms): 2,499 to 8,274 s each on 4 vCPUs (AMD EPYC, Intel Xeon).", "r²SCAN relaxation, 127 runs (173 atoms): 129 to 1,338 s each on 16 vCPUs (AMD EPYC, Intel Xeon).", "HSE06 single point, 4 runs (173 atoms): 445 to 1,099 s each on 16 vCPUs (AMD EPYC, Intel Xeon)."]}